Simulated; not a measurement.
{"formula": "TiTaO4", "space_group": "Cmmm", "property": "phonon spectrum", "method": {"name": "harmonic phonons by finite displacements in r²SCAN+U", "program": "Our DFT code for the forces and phonopy 4.13 for the interpolation, with our own scripts for the force constants and sums", "known_error": "In our tests of r²SCAN, 11 of 136 crystals with a measured structure had an imaginary mode, and in 7 crystals whose lowest mode was at 20i to 73i cm⁻¹, VASP's lay within 9 cm⁻¹ of it."}, "notes": ["The force constants are from frozen waves at 8 distinct wavevectors, on a superlattice that is at least 11 Å across.", "The zone's boundary is listed only where a wave doubles the cell.", "The dispersion's lines are in the reciprocal axes of the conventional cell, and run from Γ up to the wave that doubles the primitive cell. A point with * is interpolated, which is least sure for the lowest branches, and can make a real mode imaginary. Without the LO–TO splitting, its longitudinal modes may be too low at ζ = 0, and any interpolated point is less sure.", "A negative frequency is an imaginary one.", "Wavevectors q are in the reciprocal axes of the conventional cell.", "The values leave out spin–orbit coupling.", "The remaining notes are on the crystal's structure and ground state.", "r²SCAN+U can choose the wrong magnetic order, or give one to a crystal that really has none.", "A U can give moments to a compound with one d electron that really has none, as it does the metal SrVO₃, and VO₂, whose ions really pair."], "caution": "Some of these results are doubtful; see the notes after them.", "values": {"has_imaginary_modes": null, "most_imaginary_frequency_cm-1": null, "most_imaginary_at": null, "highest_frequency_cm-1": null, "optical_frequencies_at_gamma_cm-1": null, "frequencies_at_zone_boundary_cm-1": null, "dispersion_cm-1": null, "density_of_states": null, "mean_frequency_cm-1": null, "zero_point_energy_meV_per_atom": null, "vibrational_entropy_J_per_K_mol_atoms": null, "isochoric_heat_capacity_J_per_K_mol_atoms": null}, "structure": {"cell": {"a": 6.553, "b": 6.788, "c": 3.091}, "sites": [["Ti", "2a", 0, 0, 0], ["Ta", "2c", 0.5, 0, 0.5], ["O", "4h", 0.1991, 0, 0.5], ["O", "4i", 0, 0.3118, 0]], "relaxed_in": "r²SCAN+U (U = 1.4 eV on Ti)", "starting_structure": "a calculated one from the Alexandria database"}, "ground_state": {"method": "r²SCAN+U", "program": "our DFT code", "energy_above_hull_meV_per_atom": 45, "magnetic_order": "antiferromagnetic"}, "notes_on_the_results": {"notes": ["With so small a gap the electrons are smeared by 0.15 eV, as a metal's are, which can put some of them across it.", "The band gap in r²SCAN+U is too small for Born charges, so the LO–TO splitting is left out near Γ, and the top of each band of modes may be too low. So may the highest frequency, and any gap between the bands may be too wide or not be real.", "There are imaginary modes at 7 of the 8 wavevectors that were calculated. The lowest calculated mode is 1608i cm⁻¹ at q = (0, 1/2, 1/4). It has 93% of its kinetic energy on O. O moves furthest. So the crystal, as calculated, would distort at 0 K. But the noise in the force constants is put at 18.78 eV/Å², far above the usual. With a Hubbard U that can mean that the slightest shifts rearrange the electrons, so that the forces aren't proportional to them. The size of that frequency then means little.", "The sums over the modes don't count as values, since they need every mode to be real. With every imaginary mode, which is 11.2% of all, taken as a real one of the same size, the sums over the zone give a mean frequency of 418 cm⁻¹, a zero-point energy of 77.8 meV per atom, and at 298 K an entropy of 17.8 and a heat capacity of 17.8 J/(K·mol of atoms).", "With a Hubbard U, so large an imaginary mode, beside unusually noisy force constants, probably means that the electrons' calculated state is itself unstable, or nearly so, to an order of charges or orbitals that its cell or symmetry leaves out. It then doesn't show that the real crystal distorts. So none of its frequencies counts as a value.", "The forces are those of its calculated antiferromagnetic order at 0 K.", "The remaining notes are on the crystal's structure and ground state.", "The crystal lies 45 meV per atom above another structure of this formula, one from the Materials Project in space group I4_1md."]}, "run_times": {"this_property": ["Our DFT code, r²SCAN+U single point, 44 runs (spin-polarised): from 19 s (12 atoms, 768 k-points) to 26 min (24 atoms, 384 k-points) on 16 vCPUs, summing to 6.1 h.", "phonopy, phonon spectrum and thermal properties from given force constants (6 atoms): 2 s on 4 vCPUs (AMD EPYC).", "phonopy, phonon density of states from given force constants (6 atoms): 1 s on 4 vCPUs (AMD EPYC).", "phonopy, phonon dispersion from given force constants (6 atoms): 2 s on 4 vCPUs (AMD EPYC).", "Together these used 97 vCPU-hours."]}}